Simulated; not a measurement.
{"formula": "CuS2O6F2", "space_group": "P-1", "property": "a calculation that gave no result", "of": {"calculation": "magnetocrystalline anisotropy", "settings": {"functional": "r2SCAN", "self-consistent": false}}, "method": {"name": "magnetocrystalline anisotropy, for the crystal as relaxed in r²SCAN+U+rVV10 (U = 3 eV on Cu)", "program": "dft"}, "notes": ["The remaining notes are on the crystal's structure and ground state.", "In our tests on ten oxides and oxychlorides of divalent Cu, the gap in r²SCAN with a U missed measured ones by 0.4 eV on average, and was from 1.0 too narrow to 0.4 too wide.", "r²SCAN+U+rVV10 can choose the wrong magnetic order, or give one to a crystal that really has none.", "With a U, an order of the d orbitals can distort a crystal far more than it really does."], "caution": "The crystal's structure or ground state is in some doubt; see the notes after the results.", "structure": {"cell": {"a": 4.766, "b": 4.928, "c": 6.741, "alpha": 92.16, "beta": 91.14, "gamma": 117.68}, "sites": [["Cu", "1a", 0, 0, 0], ["S", "2i", 0.3395, 0.6746, 0.7682], ["O", "2i", 0.0616, 0.7058, 0.8235], ["O", "2i", 0.3221, 0.3831, 0.8054], ["O", "2i", 0.3621, 0.0558, 0.1743], ["F", "2i", 0.3285, 0.6842, 0.5378]], "relaxed_in": "r²SCAN+U+rVV10 (U = 3 eV on Cu)", "starting_structure": "a calculated one from the Alexandria database"}, "ground_state": {"method": "r²SCAN+U+rVV10", "program": "dft", "energy_above_hull_meV_per_atom": 0, "magnetic_order": "ferromagnetic", "kind_of_order_is_decided_in_this_method": false}, "notes_on_the_results": {"notes": ["The anisotropy is not settled, since second variation couldn't be solved, and self-consistent runs alone aren't made for an order of so low a symmetry. The finest k-mesh has 75 points, with a smearing of 0.05 eV.", "The remaining notes are on the crystal's structure and ground state.", "The crystal's relaxation began in space group P-3 with 11 atoms in the primitive cell, and didn't keep that symmetry.", "The magnetic order is undecided, since the lowest states are too close to rank with confidence.", "The gap depends on the order: in r²SCAN+U+rVV10 and on the same k-points, another state, with opposed spins and no net moment, has a gap that is 0.13 eV wider."]}, "run_times": {"this_calculation": ["r²SCAN single point with force-theorem magnetic anisotropy, stopped by an error (11 atoms, 75 k-points, spin-polarised): 17 s on 16 vCPUs (AMD EPYC).", "r²SCAN single point (11 atoms, 75 k-points, spin-polarised): 29 s on 4 vCPUs (AMD EPYC).", "pymatgen, Ewald sums of magnetic dipoles: 1 s on 4 vCPUs (Intel Xeon).", "Together these used 6.5 vCPU-minutes."]}}